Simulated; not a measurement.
{"material": "amorphous Ti₃₈Hf₃₁Si₂₅Ta₆ oxide", "family": "amorphous high-κ oxides", "design": {"base": "Ti", "second": "Hf", "second_percent": 31, "third": "Ta", "third_percent": 6, "fourth": "Si", "fourth_percent": 25, "nitrogen": 0}, "nominal_atomic_percent": {"Hf": 10.23, "O": 67.0, "Si": 8.25, "Ta": 1.98, "Ti": 12.54}, "method": "One cell of this glass, which learned potentials quenched from the melt and DFT then relaxed. One cell's values scatter about the glass's. Springs kept the hot anions from pairing. So fast a quench leaves more disorder than a real glass has, and the composition may really crystallise or unmix. VASP then calculated the cells in r²SCAN+rVV10 at one k-point, without spin. A cell counts as relaxed if no force is over 0.15 eV/Å. A learned potential proposes how the ions follow a strain or a field, and directions in which it slides are pinned. That can leave one cell's modulus a fifth too high. The moduli are Voigt's averages, an upper bound. Neighbours are counted within 1.32 times the cation's usual distance to its three nearest anions, and their means are over the cations. The mean bond length averages each kind of bond's median. The formation energy is from the elements' crystals and molecules, whose runs had their own cutoff and k-meshes, with no correction. The electrons' responses are plain r²SCAN's. The spectrum is of independent electrons on a finer mesh, with the empty bands raised by HSE06's shift. Tauc's line is fitted where α is 30,000 to 200,000 per cm, and no gap is given where it ends well below the cells' lowest transitions. The index is at 633 nm, from ε∞ in a finite field, with that spectrum's dispersion.", "check_against_measurements": {"summary": "Against measurements on dense films and bulk glasses of oxides and oxynitrides, this method's mean error, and its root-mean-square error in a change, were: density 1% low and 5% (45 cases); Young's modulus 18% low and 21% (29 cases); index 1% high and 3% (34 cases); dielectric constant κ 3% low and 37% (76 cases); Tauc gap 13% low and 23% (31 cases, and 1 with no value). Over amorphous materials of all sorts, they were 1% high and 2% for 50 bond lengths, and 1% high and 13% for 53 coordination numbers. No formation energy or thermal conductivity was compared.", "properties": {"density": {"bar": "met", "least_change_taken_as_resolved": "12%"}, "Young's modulus": {"bar": "missed, with an error in a change of 21% (23% among films), against a bar of 11% and 64% for predicting no change", "least_change_taken_as_resolved": "26%"}, "refractive index": {"bar": "missed, with an error in a change of 4.1% among films, against a bar of 3.5% and 19% for predicting no change", "least_change_taken_as_resolved": "7%"}, "dielectric constant κ": {"bar": "missed, with an error in a change of 37% (45% among films), against a bar of 15% and 90% for predicting no change", "least_change_taken_as_resolved": "57%"}, "Tauc gap": {"bar": "missed, with an error in a change of 23%, against a bar of 9% and 39% for predicting no change", "least_change_taken_as_resolved": "26%"}, "mean bond length": {"bar": "missed, with an error in a change of 2.7% among films, against a bar of 2% and 22% for predicting no change", "least_change_taken_as_resolved": "4%"}, "mean coordination number": {"bar": "missed, with an error in a change of 13% (15% among films), against a bar of 10% and 69% for predicting no change", "least_change_taken_as_resolved": "17%"}}}, "atoms_in_the_cell": {"Hf": 10, "O": 67, "Si": 8, "Ta": 2, "Ti": 13}, "density_g_per_cm3": 5.374, "youngs_modulus_gpa": 108.178, "mean_coordination": 5.273, "mean_bond_length_angstrom": 1.929, "formation_energy_ev_per_atom": -3.292, "bulk_modulus_gpa": 89.997, "shear_modulus_gpa": 41.618, "failures": [], "structure_from_the_learned_potential": {"cubic_cell_side_angstrom": 10.801, "positions_angstrom": {"Hf": [[5.934, 10.685, 1.598], [10.51, 8.309, 3.851], [8.12, 6.93, 9.412], [5.157, 7.623, 0.434], [1.237, 0.74, 8.527], [8.451, 10.763, 9.601], [0.52, 10.547, 0.754], [2.808, 2.27, 1.159], [3.4, 6.59, 7.997], [2.825, 7.142, 4.347]], "O": [[10.173, 7.402, 5.717], [6.216, 6.78, 9.936], [8.839, 3.09, 0.812], [1.254, 2.784, 8.154], [0.587, 9.477, 2.496], [6.493, 3.554, 10.383], [1.55, 7.602, 8.708], [8.923, 7.065, 0.493], [4.107, 1.922, 8.87], [7.91, 2.449, 3.161], [6.0, 4.671, 3.281], [4.741, 6.186, 1.644], [4.935, 0.77, 6.672], [4.069, 3.581, 1.934], [4.421, 0.134, 2.922], [7.444, 7.179, 5.805], [9.68, 10.026, 4.955], [10.099, 1.274, 2.213], [6.852, 8.742, 1.331], [9.318, 9.719, 0.676], [9.364, 5.394, 4.517], [1.674, 1.291, 10.453], [4.853, 7.69, 4.45], [6.021, 3.012, 7.813], [1.403, 2.912, 2.499], [9.709, 6.897, 7.968], [6.441, 9.665, 5.723], [10.389, 4.893, 2.081], [4.375, 8.495, 7.283], [2.098, 5.145, 8.346], [2.998, 3.626, 10.297], [4.877, 9.671, 0.121], [7.866, 8.866, 9.485], [8.404, 2.089, 9.247], [10.634, 1.3, 6.692], [5.397, 2.237, 4.494], [2.183, 0.427, 1.853], [8.599, 10.298, 7.58], [10.44, 0.131, 9.601], [6.85, 10.766, 3.457], [10.399, 2.89, 4.393], [3.748, 10.089, 5.013], [7.166, 4.381, 5.736], [0.919, 6.63, 3.658], [7.634, 0.843, 0.945], [0.877, 6.633, 0.281], [8.875, 8.139, 2.828], [2.167, 0.443, 6.645], [6.294, 0.469, 8.825], [9.666, 4.269, 6.943], [1.137, 4.451, 5.463], [4.903, 6.117, 6.53], [1.443, 9.113, 4.822], [1.161, 0.821, 4.169], [8.772, 4.892, 9.977], [3.041, 8.452, 2.772], [0.488, 4.105, 10.308], [3.431, 7.25, 10.122], [0.475, 9.563, 7.343], [4.701, 4.969, 8.651], [4.691, 1.344, 0.501], [7.307, 1.333, 6.231], [2.194, 7.088, 6.351], [1.616, 9.156, 10.777], [3.094, 10.396, 8.764], [7.459, 5.69, 7.854], [3.437, 5.383, 3.77]], "Si": [[6.227, 1.444, 7.477], [1.709, 3.919, 9.284], [8.58, 1.882, 1.823], [4.511, 4.945, 2.643], [8.498, 8.445, 1.307], [0.387, 1.969, 3.317], [1.829, 7.659, 10.309], [8.118, 3.379, 10.168]], "Ta": [[5.402, 0.33, 4.594], [8.853, 6.004, 6.295]], "Ti": [[0.135, 4.877, 3.87], [6.77, 3.402, 4.214], [4.518, 0.35, 9.714], [4.866, 3.425, 9.585], [3.66, 10.218, 6.888], [2.436, 10.022, 3.292], [8.144, 10.465, 5.964], [10.323, 5.367, 0.413], [0.524, 10.707, 5.722], [0.514, 7.795, 7.177], [5.707, 7.852, 5.909], [0.177, 3.252, 6.393], [6.063, 4.831, 7.182]]}}, "structure_relaxed_by_dft": {"cubic_cell_side_angstrom": 10.79, "positions_angstrom": {"Hf": [[5.921, 10.678, 1.588], [10.491, 8.316, 3.853], [8.103, 6.916, 9.398], [5.155, 7.613, 0.429], [1.235, 0.725, 8.522], [8.435, 10.743, 9.613], [0.511, 10.54, 0.761], [2.814, 2.266, 1.149], [3.403, 6.581, 7.998], [2.82, 7.141, 4.346]], "O": [[10.171, 7.391, 5.718], [6.19, 6.758, 9.906], [8.846, 3.08, 0.779], [1.251, 2.771, 8.146], [0.591, 9.478, 2.509], [6.486, 3.551, 10.373], [1.54, 7.601, 8.706], [8.901, 7.046, 0.489], [4.094, 1.908, 8.862], [7.901, 2.447, 3.135], [6.007, 4.698, 3.284], [4.728, 6.178, 1.636], [4.934, 0.766, 6.668], [4.091, 3.569, 1.924], [4.424, 0.168, 2.921], [7.442, 7.185, 5.809], [9.693, 10.009, 4.955], [10.098, 1.276, 2.192], [6.832, 8.728, 1.332], [9.309, 9.697, 0.697], [9.345, 5.396, 4.505], [1.693, 1.274, 10.431], [4.846, 7.689, 4.444], [6.009, 3.004, 7.806], [1.415, 2.908, 2.487], [9.693, 6.887, 7.967], [6.435, 9.676, 5.718], [10.368, 4.868, 2.091], [4.372, 8.49, 7.278], [2.065, 5.156, 8.349], [2.989, 3.617, 10.279], [4.854, 9.657, 0.122], [7.841, 8.855, 9.487], [8.373, 2.077, 9.204], [10.605, 1.304, 6.667], [5.425, 2.27, 4.503], [2.185, 0.432, 1.848], [8.603, 10.261, 7.585], [10.421, 0.141, 9.608], [6.856, 10.765, 3.446], [10.376, 2.893, 4.38], [3.757, 10.099, 5.002], [7.179, 4.396, 5.736], [0.916, 6.639, 3.662], [7.629, 0.832, 0.931], [0.873, 6.599, 0.287], [8.853, 8.102, 2.842], [2.173, 0.487, 6.635], [6.285, 0.453, 8.826], [9.65, 4.265, 6.945], [1.143, 4.435, 5.458], [4.905, 6.132, 6.532], [1.467, 9.103, 4.83], [1.153, 0.818, 4.152], [8.761, 4.888, 9.95], [3.041, 8.45, 2.766], [0.475, 4.066, 10.316], [3.423, 7.235, 10.115], [0.5, 9.568, 7.341], [4.667, 4.951, 8.622], [4.689, 1.33, 0.504], [7.303, 1.314, 6.228], [2.189, 7.074, 6.35], [1.601, 9.134, 10.786], [3.076, 10.367, 8.74], [7.443, 5.678, 7.847], [3.433, 5.376, 3.771]], "Si": [[6.23, 1.436, 7.482], [1.692, 3.914, 9.273], [8.577, 1.882, 1.802], [4.51, 4.94, 2.641], [8.48, 8.419, 1.319], [0.386, 1.981, 3.307], [1.82, 7.639, 10.307], [8.108, 3.373, 10.131]], "Ta": [[5.42, 0.359, 4.592], [8.846, 5.995, 6.298]], "Ti": [[0.134, 4.89, 3.866], [6.792, 3.43, 4.202], [4.495, 0.329, 9.704], [4.853, 3.421, 9.575], [3.647, 10.206, 6.867], [2.442, 10.029, 3.283], [8.16, 10.445, 5.966], [10.3, 5.341, 0.414], [0.545, 10.711, 5.719], [0.526, 7.787, 7.17], [5.709, 7.861, 5.899], [0.181, 3.252, 6.398], [6.048, 4.824, 7.164]]}}, "run_times": ["melt and quench on the learned potential PET-MAD-S 1.6 (with VASP's single points, to correct its pressure), 6 runs (97 to 100 atoms): 7,419 to 13,125 s each on 4 vCPUs (AMD EPYC).", "r²SCAN+rVV10 relaxation in VASP, 6 runs (97 to 100 atoms): 286 to 5,354 s each on 16 vCPUs (AMD EPYC, Intel Xeon).", "r²SCAN response to a field in VASP, 3 runs (97 atoms): 860 to 1,755 s each on 16 vCPUs (AMD EPYC, Intel Xeon).", "r²SCAN+rVV10 force constants in VASP, 3 runs (97 atoms): 619 to 777 s each on 16 vCPUs (AMD EPYC, Intel Xeon).", "r²SCAN+rVV10 elastic constants in VASP, 5 runs (97 to 100 atoms): 1,011 to 2,375 s each on 16 vCPUs (AMD EPYC, Intel Xeon).", "HSE06 levels in VASP, 3 runs (97 atoms): 132 to 289 s each on 16 vCPUs (AMD EPYC, Intel Xeon).", "r²SCAN optical spectrum in VASP, 3 runs (97 atoms): 558 to 768 s each on 16 vCPUs (AMD EPYC, Intel Xeon)."]}